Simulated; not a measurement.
{"film": "amorphous TeO₂", "guest": "Nb", "method": "Plane-wave PAW DFT in our DFT code, at Γ, in fixed periodic cells with one added atom of the guest. Many starts were proposed by a learned potential, and r²SCAN found every structure here, with a cutoff of 330 eV, coarse grids and a held total spin. Energies are single points at those structures, with a free spin and the program's search for lower electronic states, in r²SCAN, r²SCAN+rVV10 and PBEsol at 570 eV, and in HSE06 and DD-PBE0 at 510 eV. (The cutoffs are smooth, and the program's warnings quote their upper ends, 10% higher.) Another method may prefer another site, spin or path than r²SCAN's. DD-PBE0 is PBE0 with 1/ε∞ of exact exchange, here 0.22. A full shell with a wide gap was tested for a magnetic state only in r²SCAN. There is no spin–orbit coupling, and no thermal or zero-point term. A cell's highest filled and lowest empty Kohn–Sham levels are given where they lie at the guest, shifted for its images, which can put them outside the gap.", "cells": "The film is modelled by 6 periodic cells, with no surface, which were chosen from 8 for a low energy and a wide gap. First the learned potential PET-MAD-S 1.6 quenched them from the melt at a median rate of about 50 K/ps, with springs to keep hot anions from pairing. r²SCAN, in an earlier build of our DFT code, then aged each by keeping whichever of over 100 local disturbances lowered it, and r²SCAN+rVV10 relaxed it to zero stress. This record uses 2 of them.", "check_against_measurements": "We found no measured energy of solution or charge level to check these against. Ten ions' bonds in silica, two silicate glasses and As₂Se₃ were a mean of 3.7% from those in X-ray absorption, and mostly too long, which missed our mark of 3%. The measured ions have compensating charges nearby, which these lack, and six are in a glass of another composition.", "known_errors": "Cells scatter by a median 0.14 eV, and in 10 trials another seed's first search moved the stablest energy by a mean of 0.15 eV (each about 6% of a typical one), and at worst by 0.65 eV. In cells four times as large, 9 energies at charge +1 moved by a mean of 0.02 eV (about 1%), 16 at +2 by 0.10 eV (2%), and 10 at higher charges by 0.25 eV (5%), and at worst by 0.53 eV. About a tenth of charged sites have a potential that is centred away from the guest, and can be further off. VASP's r²SCAN, at the same structures, differed from 21 energies of solution by a mean of 0.04 eV (1.5%). A search twice as hard found a site over 0.1 eV lower for 16 of 81 charges, and ended that much higher for 3. Real films have rarer and deeper sites, and other defects, than a few small cells do, and their density may differ.", "film_alone": {"atoms_in_a_cell": {"O": 68, "Te": 34}, "density_g_per_cm3": 5.61, "r²SCAN_permittivity_at_Γ_as_a_median_of_three_cells": {"static": 24.56, "optical": 4.49}, "gap_at_Γ_eV": {"r²SCAN": 3.12, "r²SCAN+rVV10": 3.09, "PBEsol": 2.74, "HSE06": 3.91, "DD-PBE0": 4.42}}, "definitions": "An energy of solution is that of moving one atom from its own crystal (bcc Nb, relaxed in each semilocal method on a dense mesh), or from the vacuum, to the lowest site found in a cell. Any electrons go to or from the middle of that method's gap. A real contact sets another Fermi level, and each eV higher adds the charge × 1 eV, so a negative energy needn't mean that the metal dissolves. A charge is the whole cell's, and needn't be the guest's oxidation state. Its images are corrected by Kumagai and Oba's scheme. Charges from 0 to +5 were tried. A learned potential relaxed over 100 starts in a cell, in its voids and its bonds, and at each charge r²SCAN relaxed the lowest few and some others. In cell 1 r²SCAN also started from low sites found there for Al, Ru and Fe. In cell 2 r²SCAN also started from low sites found there for Ga, Sc, Mn and Ta. The guest replaces no atom, so a slow reaction with the film could end lower. A charge has values only if r²SCAN leaves no loose electron, hole or spin in the film in at least half of the cells, though the film's own bonds may take up or give a pair of electrons. A level under 0 or over the gap lies in a band. Two of the film's atoms count as bonded up to 0.33 Å over their covalent radii's sum, unless both are Si, Ge, B or P and they share two or more N, O or C neighbours. A bond is listed as broken or made only if their distance also changes by over 0.5 Å, and a metal's contacts with metals, Si or Ge aren't listed.", "stablest_charge_at_mid-gap": {"r²SCAN": "+3", "r²SCAN+rVV10": "+3", "PBEsol": "+3", "HSE06": "+3", "DD-PBE0": "+3"}, "its_mean_energy_of_solution_eV": {"from_its_crystal": {"r²SCAN": -4.66, "r²SCAN+rVV10": -4.83, "PBEsol": -4.51}, "from_the_free_atom": {"r²SCAN": -11.08, "r²SCAN+rVV10": -11.59, "PBEsol": -12.21, "HSE06": -11.0, "DD-PBE0": -11.01}}, "references'_moments_μB": {"the_free_atom": 5.0}, "mean_charge_levels_over_the_valence_edge_eV": {"r²SCAN": {"+5/+3": 1.29, "+3/+1": 1.67}, "r²SCAN+rVV10": {"+5/+3": 1.29, "+3/+1": 1.66}, "PBEsol": {"+5/+3": 1.16, "+3/+1": 1.48}, "HSE06": {"+5/+3": 1.8, "+3/+1": 2.23}, "DD-PBE0": {"+5/+3": 2.05, "+3/+1": 2.47}}, "methods_agree_on": {"the_stablest_charge": true, "the_sign_from_its_crystal": true, "the_sign_from_the_free_atom": true}, "by_charge": {"+1": {"mean_from_its_crystal_eV": {"r²SCAN": -4.44, "r²SCAN+rVV10": -4.61, "PBEsol": -4.28}, "mean_from_the_free_atom_eV": {"r²SCAN": -10.86, "r²SCAN+rVV10": -11.37, "PBEsol": -11.99, "HSE06": -10.44, "DD-PBE0": -10.49}, "r²SCAN_lowest_sites": {"cell 1": {"from_its_crystal_eV": -4.53, "charge_correction_in_that_eV": 0.06, "film's_bonds_changed": {"broken": {"Te–O": 27}, "made": {"Te–O": 25}}, "neighbours_Å": "O 1.95, O 2.02, O 2.07, O 2.10, O 2.15, O 2.25, O 2.27, Te 2.78", "guest's_Bader_charge_e": 2.69, "cell's_moment_μB": 0, "atoms_within_3.6_Å_of_the_guest_xyz": "O 0.81 0.28 1.75; O -1.17 1.64 0.14; O 1.85 -0.77 -0.50; O -0.03 -2.08 0.28; O 1.31 1.63 -0.51; O -1.68 -0.37 1.45; O -0.49 0.04 -2.22; Te -2.04 -1.19 -1.47; Te 3.04 0.85 -0.51; Te -2.59 1.29 1.46; Te 1.66 -2.94 0.20; Te 0.09 -0.05 3.50"}, "cell 2": {"from_its_crystal_eV": -4.35, "charge_correction_in_that_eV": 0.05, "film's_bonds_changed": {"broken": {"Te–O": 8}, "made": {"Te–O": 4, "Te–Te": 1}}, "neighbours_Å": "O 1.91, O 1.96, O 1.98, O 2.00, O 2.03, O 2.08", "guest's_Bader_charge_e": 2.87, "cell's_moment_μB": 0, "atoms_within_3.6_Å_of_the_guest_xyz": "O -0.28 0.23 -1.87; O -0.40 -1.90 0.28; O 0.28 1.92 0.42; O -1.95 0.38 0.29; O 1.37 -0.29 1.48; O 1.80 -0.52 -0.91; Te 1.53 -0.53 -2.79; Te -0.03 -2.89 1.89; Te 3.21 -0.67 1.15; O -1.65 -1.71 2.59; O 0.45 -2.10 -2.85"}}}, "+3": {"mean_from_its_crystal_eV": {"r²SCAN": -4.66, "r²SCAN+rVV10": -4.83, "PBEsol": -4.51}, "mean_from_the_free_atom_eV": {"r²SCAN": -11.08, "r²SCAN+rVV10": -11.59, "PBEsol": -12.21, "HSE06": -11.0, "DD-PBE0": -11.01}, "r²SCAN_lowest_sites": {"cell 1": {"from_its_crystal_eV": -4.98, "charge_correction_in_that_eV": 0.38, "film's_bonds_changed": {"broken": {"Te–O": 27}, "made": {"Te–O": 25}}, "neighbours_Å": "O 1.95, O 2.00, O 2.09, O 2.10, O 2.14, O 2.25, O 2.26", "guest's_Bader_charge_e": 2.7, "cell's_moment_μB": 0, "atoms_within_3.6_Å_of_the_guest_xyz": "O 0.83 0.25 1.75; O -1.18 1.62 0.14; O 1.85 -0.81 -0.52; O -0.07 -2.08 0.26; O 1.33 1.60 -0.51; O -0.44 0.02 -2.21; O -1.69 -0.41 1.44; Te -1.96 -1.15 -1.60; Te 3.06 0.84 -0.47; Te -2.60 1.25 1.47; Te 1.64 -2.89 0.16; Te 0.14 -0.09 3.50"}, "cell 2": {"from_its_crystal_eV": -4.34, "charge_correction_in_that_eV": 0.48, "film's_bonds_changed": {"broken": {"Te–O": 5}, "made": {"Te–O": 1}}, "neighbours_Å": "O 1.78, O 1.91, O 1.98, O 2.00, O 2.03", "guest's_Bader_charge_e": 2.75, "cell's_moment_μB": 0, "atoms_within_3.6_Å_of_the_guest_xyz": "O -0.54 -0.81 1.49; O 1.72 0.81 0.15; O 0.67 -1.54 -1.05; O -0.84 1.81 0.13; O -1.43 -0.08 -1.43; Te 3.05 -0.60 0.75; Te -1.85 1.64 -2.23; Te -0.19 -2.02 -2.70; O -0.28 1.15 -3.36"}}}, "+5": {"mean_from_its_crystal_eV": {"r²SCAN": -4.13, "r²SCAN+rVV10": -4.31, "PBEsol": -4.09}, "mean_from_the_free_atom_eV": {"r²SCAN": -10.55, "r²SCAN+rVV10": -11.07, "PBEsol": -11.8, "HSE06": -10.7, "DD-PBE0": -10.69}, "r²SCAN_lowest_sites": {"cell 1": {"from_its_crystal_eV": -4.15, "charge_correction_in_that_eV": 1.25, "film's_bonds_changed": {"broken": {"Te–O": 27}, "made": {"Te–O": 23}}, "neighbours_Å": "O 1.89, O 2.02, O 2.03, O 2.05, O 2.08, O 2.09, O 2.35", "guest's_Bader_charge_e": 2.87, "cell's_moment_μB": 0, "atoms_within_3.6_Å_of_the_guest_xyz": "O 0.83 -0.06 1.70; O 1.56 -1.10 -0.67; O 1.35 1.43 -0.51; O -1.05 1.73 0.29; O -1.74 -0.51 1.04; O -0.98 -0.19 -1.84; O -0.52 -2.28 -0.23; Te -1.80 -1.89 -1.70; Te -2.57 1.16 1.41; Te 3.16 0.84 -0.27; Te 1.47 -3.07 -0.21; Te 0.11 -0.31 3.50"}, "cell 2": {"from_its_crystal_eV": -4.12, "charge_correction_in_that_eV": 1.42, "film's_bonds_changed": {"broken": {"Te–O": 10}, "made": {"Te–O": 8}}, "neighbours_Å": "O 1.93, O 1.95, O 1.99, O 2.01, O 2.02, O 2.09", "guest's_Bader_charge_e": 2.9, "cell's_moment_μB": 0, "lowest_empty_level": {"over_the_film's_valence_edge_eV": 2.17, "share_on_the_guest": 0.4}, "atoms_within_3.6_Å_of_the_guest_xyz": "O -0.13 1.40 1.32; O -1.41 -1.10 0.79; O 1.41 -0.77 1.18; O 0.27 1.41 -1.40; O 0.96 -1.16 -1.35; O -1.80 0.44 -0.96; Te -1.42 2.29 -1.75; Te -3.19 -0.85 -0.02; O -0.38 -3.49 -0.32; O -1.72 3.11 -0.07"}}}}, "charges_with_no_value": {"0": "In r²SCAN much of the spin lies in the film, away from the guest, in most or all of the cells.", "+2": "In r²SCAN an electron lies in the film, away from the guest, in most or all of the cells.", "+4": "In r²SCAN much of the spin lies in the film, away from the guest, in most or all of the cells."}, "run_times": ["the guest's starting places, by geometry alone, 2 runs: 5 to 7 s each on 4 vCPUs (AMD EPYC 9755).", "relaxations with a learned potential, and not DFT, 24 runs (103 atoms): 4 to 30 s each on one shared H100.", "relaxations at each charge, in r²SCAN at the searches' cutoff, in our DFT code, 2 runs (103 atoms): 135 to 155 s each on one H100.", "relaxations at each charge, in r²SCAN at the searches' cutoff, in our DFT code, 7 runs (103 atoms): 425 to 3,172 s each on 4 vCPUs (AMD EPYC, AMD EPYC 9755, Intel Xeon).", "relaxations of the film with the guest taken out, in r²SCAN at the searches' cutoff, in our DFT code, 7 runs (102 atoms): 518 to 992 s each on 4 vCPUs (AMD EPYC 9755).", "single points in r²SCAN, with the search for lower states, in our DFT code, 7 runs (102 atoms): 89 to 231 s each on 8 vCPUs (AMD EPYC 9755).", "single points in r²SCAN, then r²SCAN+rVV10, then PBEsol, with the search for lower states, in our DFT code, 8 runs (102 to 103 atoms): 82 to 548 s each on 8 vCPUs (AMD EPYC, AMD EPYC 9755).", "single points in HSE06, then DD-PBE0, with the search for lower states, in our DFT code, 2 runs (102 atoms): 13 to 18 s each on one H200.", "single points in HSE06, then DD-PBE0, with the search for lower states, in our DFT code, 6 runs (103 atoms): 15 to 39 s each on one H100.", "the free atom in r²SCAN, in our DFT code (1 atoms): 62 s on 8 vCPUs (AMD EPYC).", "the free atom in r²SCAN+rVV10, in our DFT code (1 atoms): 88 s on 8 vCPUs (AMD EPYC).", "the free atom in PBEsol, in our DFT code (1 atoms): 135 s on 8 vCPUs (AMD EPYC).", "the free atom in HSE06, in our DFT code (1 atoms): 79 s on 8 vCPUs (AMD EPYC).", "the free atom in DD-PBE0, in our DFT code (1 atoms): 135 s on 8 vCPUs (AMD EPYC 9755).", "the guest's own crystal, relaxed in r²SCAN, in our DFT code (1 atoms): 11 s on 8 vCPUs (AMD EPYC).", "the guest's own crystal, relaxed in r²SCAN+rVV10, in our DFT code (1 atoms): 13 s on 8 vCPUs (AMD EPYC).", "the guest's own crystal, relaxed in PBEsol, in our DFT code (1 atoms): 10 s on 8 vCPUs (AMD EPYC)."]}